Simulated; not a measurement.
{"formula": "Sr2YbReO6", "space_group": "Fm-3m", "property": "surface energy and work function", "of": {"face": "(1 1 0)", "termination": "2 O, with Sr2YbReO2 at 1.37 Å beneath it as cut"}, "method": {"name": "r²SCAN on a slab", "program": "dft", "known_error": "In our r²SCAN tests on four faces of Fe and Ni, work functions were 0.25 to 1.0 eV too low, and Fe's mean surface energy matched measurement; other magnets' are untested."}, "notes": ["The slab was started in the crystal's magnetic order, and no other was tried at the face.", "Its f electrons can settle in other orbitals than the crystal's, which isn't checked directly. In our tests that moved a metal's surface energy by about 0.1 J/m², and made an oxide's far too high.", "The surface stress is rough: in our test on one face of a metal, it went from 0.8 to 1.9 N/m with the mesh and the thickness.", "The moments are sizes, for each element's outermost atoms, however deep those lie. Each is within a sphere whose radius is about 0.4 of its atom's shortest bond, so a change in that bond at the face changes the value by that alone.", "The cut parts a slightly buckled plane of atoms, and a face that ends in the whole plane can have very different values.", "The cut breaks 25.2 Sr–O (2.90 to 2.91 Å) and 8.4 Yb–O (2.17 to 2.18 Å) bonds per nm², for the two new faces together.", "The slab is bare and stoichiometric. A learned potential (PET-OMat) chose its cut and starting positions, from which r²SCAN relaxed it, with its middle held. A reconstruction may have been missed, and no other thickness was tried.", "The values leave out spin–orbit coupling.", "The remaining notes are on the crystal's structure and ground state.", "A real form can lie above another if it is made at high pressure or temperature. DFT can also misrank two forms, as r²SCAN puts rutile above anatase, and hcp Co above bcc.", "r²SCAN binds trivalent Yb too weakly, by about 0.6 eV for each Yb atom beyond its usual error, and divalent YbCl₂ by 0.4, in our tests against measurement. It also puts Yb's filled 4f levels too high, which narrows the gap of a compound of divalent Yb or closes it.", "r²SCAN can give a metal moments that are too large, or that the real one lacks, and can choose the wrong order."], "caution": "Some of these results are doubtful; see the notes after them.", "values": {"surface_energy_J_per_m2": 1.17, "work_function_eV": 3.28, "tensile_surface_stress_averaged_over_directions_N_per_m": 0.7, "outer_atoms_move_out_from_slab_middle_A": {"O": -0.24}, "moment_within_spheres_of_topmost_atoms_μB": {"Yb": 0.45, "Re": 0.37}, "their_moment_within_spheres_in_the_crystal_μB": {"Yb": 0.65, "Re": 0.76}}, "structure": {"cell": {"a": 8.214}, "sites": [["Sr", "8c", 0.25, 0.25, 0.25], ["Yb", "4a", 0, 0, 0], ["Re", "4b", 0.5, 0.5, 0.5], ["O", "24e", 0.2645, 0, 0]], "relaxed_in": "r²SCAN", "starting_structure": "a calculated one from the Materials Project", "slab": {"atoms": 40, "thickness_A": 11.6, "surface_cell": {"a": 5.81, "b": 8.2, "gamma": 90.0}}}, "ground_state": {"method": "r²SCAN", "program": "dft", "energy_above_hull_meV_per_atom": 42, "magnetic_order": "ferrimagnetic", "kind_of_order_is_decided_in_this_method": false}, "notes_on_the_results": {"notes": ["Relaxed in a learned potential, the crystal itself gains a little by distorting, which may have lowered this surface energy by up to 0.10 J/m².", "The remaining notes are on the crystal's structure and ground state.", "The crystal lies 42 meV per atom above another structure of this formula, one built by analogy with a form of Sr₂CaReO₆, in space group P2_1/c.", "The magnetic order is undecided, since the lowest states are too close to rank with confidence.", "A distortion to a lower symmetry strains the crystal by up to 0.2%, which is averaged out in the structure that is given.", "With an open 4f shell on Yb, the crystal may really have a gap: in our tests r²SCAN left none in NaYbS₂, to which HSE06 gave 2.2 eV.", "The ground state leaves out spin–orbit coupling, which is strong on Re, and can change or remove the moments, and with them the order and any gap."]}, "run_times": {"this_property": ["The learned potential PET-OMat, first guess at the structure, which DFT may not use (10 atoms): 12 s on 4 vCPUs (AMD EPYC).", "The learned potential PET-OMat, screening and relaxations of candidate slabs, 4 runs (at most 96 atoms): from 88 s (1 face) to 7.3 min (7 faces) on 16 vCPUs (AMD EPYC), summing to 16 min.", "r²SCAN relaxation in a fixed cell, 6 runs (spin-polarised, cell with vacuum): from 2.0 min (30 atoms, 49 k-points, 10 steps) to 13 min (50 atoms, 28 k-points, 11 steps) on 16 vCPUs, summing to 48 min.", "r²SCAN single point, 10 runs (spin-polarised): from 67 s (10 atoms, 1,400 k-points) to 5.9 min (60 atoms, 60 k-points, cell with vacuum) on 16 vCPUs, summing to 32 min.", "Together these used 25 vCPU-hours.", "These runs were for 6 cuts of its faces together."]}}